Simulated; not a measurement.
{"formula": "Mg2Al", "space_group": "Cmcm", "property": "Bader charges", "method": {"name": "r²SCAN, with Bader's analysis of the density", "program": "our DFT code", "known_error": "In our tests on over 100 crystals, our DFT code's and VASP's mean charges of an element differed by 0.01 e in the median, and by about 0.3 e at most, in perchlorates, where our DFT code's match a calculation with all the electrons."}, "notes": ["Sites are numbered by element in the order of the structure's list, and are given only where an element's atoms differ by 0.05 e or more.", "A Bader charge is not an oxidation state: in a salt it's usually smaller, and in an alloy it also counts how the atoms share the space.", "Our own script averages the atoms' charges, and gives any maximum of the density on a bond between two like atoms of a non-metal or metalloid to those atoms.", "Electrons between the atoms, as in an electride, count as an atom's unless the density has a maximum there."], "structure": {"cell": {"a": 3.099, "b": 15.744, "c": 4.924}, "sites": [["Mg", "4c", 0, 0.0553, 0.25], ["Mg", "4c", 0, 0.7244, 0.25], ["Al", "4c", 0, 0.3873, 0.25]], "relaxed_in": "r²SCAN", "starting_structure": "a calculated one from the Open Quantum Materials Database"}, "values": {"mean_charges_e": {"Mg": 1.34, "Al": -2.69}, "charges_of_unlike_sites_e": {"Mg1": 1.4, "Mg2": 1.28}, "mean_basin_volumes_Å3": {"Mg": 8.3, "Al": 43.5}}, "ground_state": {"method": "r²SCAN", "program": "our DFT code", "energy_above_hull_meV_per_atom": 47, "magnetic_order": "none"}, "notes_on_the_results": {"notes": ["The remaining notes are on the crystal's structure and ground state.", "Another structure of this formula, one built by analogy with a form of Mg₂In, in space group P-62m, lies 20 meV per atom below the crystal."]}, "run_times": {"this_property": ["Our DFT code, r²SCAN single point with Bader charges (6 atoms, 864 k-points): 23 s on 4 vCPUs (Intel Xeon)."]}}